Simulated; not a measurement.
{"series": "On oxides, a metal atom takes 3 OCH₃", "what_changes": "the surface", "about": "These values are gathered from the members' own records, and the series may have further members that aren't given here. A pair of members is compared in the methods that have both. The methods disagree on it if two put it in opposite orders, each by more than any stated margin, and it's otherwise too close to tell if one is within that margin. Signs are counted likewise. A percentage is null where the mean size is within the margin. Agreement between methods doesn't show that they're right.", "quantities": [{"quantity": "the energy to take up the last ligand from its acid, in eV", "methods_and_checks": ["A model of a step in thermal atomic layer etching. Materials and reagents are varied systematically, so this pair needn't be a known or workable etch. Each value is the energy of its equation's right side less the left, so a large positive one is a very unfavourable step. What isn't in square brackets is a gas. Each gas is the one written molecule, though some would condense or form dimers, as those of Al and Ga do strongly. Plane-wave PAW DFT, with no zero-point terms. Learned potentials proposed the structures, r²SCAN+rVV10 converged them, and any other method is a single point on those. RPBE has no dispersion term, so can put a state that dispersion binds, as it does a large adsorbed molecule, far too high. This sort missed our check against whether acetylacetone etches oxide powders continuously, a little or not at all, which tests only an order. Over 9 cases, the energy of an atom's whole removal from one flat face in r²SCAN+rVV10 put 7 of 20 like pairs (35%) in the measured order, where the mark was 75% and chance gives 50%. So these energies alone don't tell which oxides an acid etches. No other acid was tested. Split afterwards, 4 of 6 pairs of one valence were right, but only 3 of the other 14. The likely reason is that these energies lack the entropy of the gas that is used up, and so favour a metal that takes more ligands. With two or more ligands on the atom, one search alone can miss a far lower form. "], "members": [{"member": "amorphous SiO₂ with 1.4 free OH per nm²", "note": "[Si with 2 OCH₃, 2 H] + CH₃OH → [Si with 3 OCH₃, 3 H]. With 2 OCH₃, 1 of the surface's own O has changed site. That state's energy includes this, on which the methods can differ much. With 3 OCH₃, 1 proton lies under the surface, and no way there was calculated. So that state's energy isn't that of binding on top. With 3 OCH₃, 1 of the surface's own O has changed site. That state's energy includes this, on which the methods can differ much. With 3 OCH₃, the Si atom has moved 2.7 Å from its site, and is already partly removed. By a learned potential, the surface with 2 OCH₃ on its Si atom and 2 H on its O atoms is metastable by about 1.4 eV. The reacting Si is in a strained three-membered ring, so it's probably more reactive than most of a silica surface. The whole face can rebuild to a lower form. Its own record lists a doubt.", "r²SCAN+rVV10": -0.96, "HSE06-D3(BJ)": -0.88, "rev-vdW-DF2": -0.93, "RPBE": -0.61, "ωB97M-V": -0.93}, {"member": "bare amorphous Al₂O₃", "note": "[Al with 2 OCH₃, 2 H] + CH₃OH → [Al with 3 OCH₃, 3 H]. With 2 OCH₃, 1 of the surface's own O has changed site. That state's energy includes this, on which the methods can differ much. With 3 OCH₃, the Al atom has moved 2.3 Å from its site. Its own record lists a doubt.", "r²SCAN+rVV10": -0.93, "HSE06-D3(BJ)": -0.86, "rev-vdW-DF2": -0.93, "RPBE": -0.72, "ωB97M-V": -0.84}, {"member": "bare amorphous HfO₂", "note": "[Hf with 2 OCH₃, 2 H] + CH₃OH → [Hf with 3 OCH₃, 3 H]. With 2 OCH₃, 1 of the surface's own O has changed site. That state's energy includes this, on which the methods can differ much. With 3 OCH₃, 1 of the surface's own O has changed site. That state's energy includes this, on which the methods can differ much. Its own record lists a doubt.", "r²SCAN+rVV10": -0.99, "HSE06-D3(BJ)": -0.82, "rev-vdW-DF2": -0.73, "RPBE": 0.37, "ωB97M-V": -1.01}, {"member": "bare anatase TiO₂(101)", "note": "[Ti with 2 OCH₃, 2 H] + CH₃OH → [Ti with 3 OCH₃, 3 H]. With 2 OCH₃, 1 of the surface's own O has changed site. That state's energy includes this, on which the methods can differ much. With 3 OCH₃, the Ti atom has moved 4.0 Å from its site, and is already partly removed. By a learned potential, the surface with 3 OCH₃ on its Ti atom and 3 H on its O atoms is metastable by about 0.6 eV. Its own record lists a doubt.", "r²SCAN+rVV10": -0.47, "HSE06-D3(BJ)": -0.34, "rev-vdW-DF2": -0.42, "RPBE": -0.19, "ωB97M-V": -0.53}, {"member": "bare bixbyite In₂O₃(111)", "note": "[In with 2 OCH₃, 2 H] + CH₃OH → [In with 3 OCH₃, 3 H]. With 2 OCH₃, 2 of the surface's own O have changed site. That state's energy includes this, on which the methods can differ much. With 3 OCH₃, 3 of the surface's own O have changed site. That state's energy includes this, on which the methods can differ much. By a learned potential, the surface with 2 OCH₃ on its In atom and 2 H on its O atoms is metastable by about 0.5 eV.", "r²SCAN+rVV10": -0.96, "HSE06-D3(BJ)": -0.83, "rev-vdW-DF2": -0.55, "RPBE": 0.39, "ωB97M-V": -0.96}, {"member": "bare bixbyite Sc₂O₃(111)", "note": "[Sc with 2 OCH₃, 2 H] + CH₃OH → [Sc with 3 OCH₃, 3 H]. With 2 OCH₃, 2 of the surface's own O have changed site. That state's energy includes this, on which the methods can differ much. With 3 OCH₃, 3 of the surface's own O have changed site. That state's energy includes this, on which the methods can differ much. By a learned potential, the surface with 2 OCH₃ on its Sc atom and 2 H on its O atoms is metastable by about 0.4 eV.", "r²SCAN+rVV10": -1.26, "HSE06-D3(BJ)": -1.19, "rev-vdW-DF2": -1.09, "RPBE": -0.41, "ωB97M-V": -1.3}, {"member": "bare bixbyite Y₂O₃(111)", "note": "[Y with 2 OCH₃, 2 H] + CH₃OH → [Y with 3 OCH₃, 3 H]. With 2 OCH₃, 2 of the surface's own O have changed site. That state's energy includes this, on which the methods can differ much. With 3 OCH₃, 3 of the surface's own O have changed site. That state's energy includes this, on which the methods can differ much.", "r²SCAN+rVV10": -1.99, "HSE06-D3(BJ)": -1.97, "rev-vdW-DF2": -1.7, "RPBE": -0.81, "ωB97M-V": -2.04}, {"member": "bare hexagonal La₂O₃(0001)", "note": "[La with 2 OCH₃, 2 H] + CH₃OH → [La with 3 OCH₃, 3 H]. With 3 OCH₃, 1 of the surface's own O has changed site. That state's energy includes this, on which the methods can differ much.", "r²SCAN+rVV10": -1.53, "HSE06-D3(BJ)": -1.62, "rev-vdW-DF2": -1.38, "RPBE": -0.79, "ωB97M-V": -1.53}, {"member": "bare monoclinic HfO₂(-111)", "note": "[Hf with 2 OCH₃, 2 H] + CH₃OH → [Hf with 3 OCH₃, 3 H]. With 2 OCH₃, 1 of the surface's own O has changed site. That state's energy includes this, on which the methods can differ much. With 2 OCH₃, a ligand is mainly bonded to a neighbouring Hf atom. With 3 OCH₃, 1 of the surface's own O has changed site. That state's energy includes this, on which the methods can differ much. With 3 OCH₃, a ligand is mainly bonded to a neighbouring Hf atom. By a learned potential, the surface with 3 OCH₃ on its Hf atom and 3 H on its O atoms is metastable by about 0.6 eV.", "r²SCAN+rVV10": -1.11, "HSE06-D3(BJ)": -1.02, "rev-vdW-DF2": -0.9, "RPBE": -0.1, "ωB97M-V": -1.13}, {"member": "bare monoclinic ZrO₂(-111)", "note": "[Zr with 2 OCH₃, 2 H] + CH₃OH → [Zr with 3 OCH₃, 3 H]. With 2 OCH₃, 1 of the surface's own O has changed site. That state's energy includes this, on which the methods can differ much. With 2 OCH₃, a ligand is mainly bonded to a neighbouring Zr atom. With 3 OCH₃, 2 of the surface's own O have changed site. That state's energy includes this, on which the methods can differ much. By a learned potential, the surface with 3 OCH₃ on its Zr atom and 3 H on its O atoms is metastable by about 0.4 eV.", "r²SCAN+rVV10": -1.08, "HSE06-D3(BJ)": -1.05, "rev-vdW-DF2": -0.87, "RPBE": 0.04, "ωB97M-V": -1.05}, {"member": "bare rutile SnO₂(110)", "note": "[Sn with 2 OCH₃, 2 H] + CH₃OH → [Sn with 3 OCH₃, 3 H]. With 2 OCH₃, 1 of the surface's own O has changed site. That state's energy includes this, on which the methods can differ much. With 3 OCH₃, the Sn atom has moved 5.7 Å from its site, and is already partly removed. By a learned potential, the surface with 2 OCH₃ on its Sn atom and 2 H on its O atoms is metastable by about 1.6 eV. Its own record lists a doubt.", "r²SCAN+rVV10": -1.73, "HSE06-D3(BJ)": -1.62, "ωB97M-V": -1.8}, {"member": "bare rutile TiO₂(110)", "note": "[Ti with 2 OCH₃, 2 H] + CH₃OH → [Ti with 3 OCH₃, 3 H]. With 2 OCH₃, 1 of the surface's own O has changed site. That state's energy includes this, on which the methods can differ much. With 3 OCH₃, the Ti atom has moved 5.2 Å from its site, and is already partly removed. By a learned potential, the surface with 2 OCH₃ on its Ti atom and 2 H on its O atoms is metastable by about 1.1 eV. Its own record lists a doubt.", "r²SCAN+rVV10": -1.73, "rev-vdW-DF2": -1.61, "RPBE": -1.17, "ωB97M-V": -1.69}, {"member": "bare α-Al₂O₃(0001)", "note": "[Al with 2 OCH₃, 2 H] + CH₃OH → [Al with 3 OCH₃, 3 H]. With 2 OCH₃, the Al atom has moved 3.0 Å from its site. With 3 OCH₃, the Al atom has moved 5.6 Å from its site.", "r²SCAN+rVV10": -3.39, "HSE06-D3(BJ)": -3.34, "rev-vdW-DF2": -3.13, "RPBE": -2.46, "ωB97M-V": -3.36}, {"member": "bare α-Fe₂O₃(01-12)", "note": "[Fe with 2 OCH₃, 2 H] + CH₃OH → [Fe with 3 OCH₃, 3 H]. With 2 OCH₃, 1 of the surface's own O has changed site. That state's energy includes this, on which the methods can differ much. With 3 OCH₃, the Fe atom has moved 2.8 Å from its site, and is already partly removed. HSE06-D3(BJ) is less sure here. Its own record lists a doubt.", "r²SCAN+rVV10": -0.71, "HSE06-D3(BJ)": -0.81, "rev-vdW-DF2": -0.42}, {"member": "bare β-Ga₂O₃(010)", "note": "[Ga with 2 OCH₃, 2 H] + CH₃OH → [Ga with 3 OCH₃, 3 H]. With 2 OCH₃, 1 of the surface's own O has changed site. That state's energy includes this, on which the methods can differ much. With 3 OCH₃, 1 of the surface's own O has changed site. That state's energy includes this, on which the methods can differ much. The whole face can rebuild to a lower form.", "r²SCAN+rVV10": -1.44, "HSE06-D3(BJ)": -1.29, "rev-vdW-DF2": -1.22, "RPBE": -0.37, "ωB97M-V": -1.38}]}, {"quantity": "the energy for the atom to leave with its ligands, in eV", "methods_and_checks": ["A model of a step in thermal atomic layer etching. Materials and reagents are varied systematically, so this pair needn't be a known or workable etch. Each value is the energy of its equation's right side less the left, so a large positive one is a very unfavourable step. What isn't in square brackets is a gas. Each gas is the one written molecule, though some would condense or form dimers, as those of Al and Ga do strongly. Plane-wave PAW DFT, with no zero-point terms. Learned potentials proposed the structures, r²SCAN+rVV10 converged them, and any other method is a single point on those. RPBE has no dispersion term, so can put a state that dispersion binds, as it does a large adsorbed molecule, far too high. This sort missed our check against whether acetylacetone etches oxide powders continuously, a little or not at all, which tests only an order. Over 9 cases, the energy of an atom's whole removal from one flat face in r²SCAN+rVV10 put 7 of 20 like pairs (35%) in the measured order, where the mark was 75% and chance gives 50%. So these energies alone don't tell which oxides an acid etches. No other acid was tested. Split afterwards, 4 of 6 pairs of one valence were right, but only 3 of the other 14. The likely reason is that these energies lack the entropy of the gas that is used up, and so favour a metal that takes more ligands. With two or more ligands on the atom, one search alone can miss a far lower form. "], "members": [{"member": "bare amorphous Al₂O₃", "note": "[Al with 3 OCH₃, 3 H] → [vacancy, 3 H] + Al(OCH₃)₃. With 3 OCH₃, the Al atom has moved 2.3 Å from its site. Around the vacancy, 1 of the surface's own O has changed site. That state's energy includes this, on which the methods can differ much. Its own record lists a doubt.", "r²SCAN+rVV10": 4.32, "HSE06-D3(BJ)": 4.27, "rev-vdW-DF2": 4.0, "RPBE": 2.64, "ωB97M-V": 4.31}, {"member": "bare bixbyite In₂O₃(111)", "note": "[In with 3 OCH₃, 3 H] → [vacancy, 3 H] + In(OCH₃)₃. With 3 OCH₃, 3 of the surface's own O have changed site. That state's energy includes this, on which the methods can differ much. By a learned potential, the surface with 3 OCH₃ on its In atom and 3 H on its O atoms is metastable by about 0.2 eV.", "r²SCAN+rVV10": 5.25, "HSE06-D3(BJ)": 4.84, "rev-vdW-DF2": 4.21, "RPBE": 1.9, "ωB97M-V": 5.33}, {"member": "bare bixbyite Sc₂O₃(111)", "note": "[Sc with 3 OCH₃, 3 H] → [vacancy, 3 H] + Sc(OCH₃)₃. With 3 OCH₃, 3 of the surface's own O have changed site. That state's energy includes this, on which the methods can differ much.", "r²SCAN+rVV10": 6.01, "HSE06-D3(BJ)": 6.0, "rev-vdW-DF2": 5.32, "RPBE": 3.13, "ωB97M-V": 6.3}, {"member": "bare bixbyite Y₂O₃(111)", "note": "[Y with 3 OCH₃, 3 H] → [vacancy, 3 H] + Y(OCH₃)₃. With 3 OCH₃, 3 of the surface's own O have changed site. That state's energy includes this, on which the methods can differ much.", "r²SCAN+rVV10": 7.55, "HSE06-D3(BJ)": 7.45, "rev-vdW-DF2": 6.77, "RPBE": 4.33, "ωB97M-V": 7.81}, {"member": "bare hexagonal La₂O₃(0001)", "note": "[La with 3 OCH₃, 3 H] → [vacancy, 3 H] + La(OCH₃)₃. With 3 OCH₃, 1 of the surface's own O has changed site. That state's energy includes this, on which the methods can differ much.", "r²SCAN+rVV10": 4.81, "HSE06-D3(BJ)": 5.03, "rev-vdW-DF2": 4.14, "RPBE": 1.54, "ωB97M-V": 4.9}, {"member": "bare α-Al₂O₃(0001)", "note": "[Al with 3 OCH₃, 3 H] → [vacancy, 3 H] + Al(OCH₃)₃. With 3 OCH₃, the Al atom has moved 5.6 Å from its site.", "r²SCAN+rVV10": 7.26, "HSE06-D3(BJ)": 7.33, "rev-vdW-DF2": 6.69, "RPBE": 5.13, "ωB97M-V": 7.21}, {"member": "bare α-Fe₂O₃(01-12)", "note": "[Fe with 3 OCH₃, 3 H] → [vacancy, 3 H] + Fe(OCH₃)₃. With 3 OCH₃, the Fe atom has moved 2.8 Å from its site, and is already partly removed. HSE06-D3(BJ) is less sure here. Its own record lists a doubt.", "r²SCAN+rVV10": 3.93, "HSE06-D3(BJ)": 3.73, "rev-vdW-DF2": 3.14, "RPBE": 1.36}, {"member": "bare β-Ga₂O₃(010)", "note": "[Ga with 3 OCH₃, 3 H] → [vacancy, 3 H] + Ga(OCH₃)₃. With 3 OCH₃, 1 of the surface's own O has changed site. That state's energy includes this, on which the methods can differ much. Around the vacancy, 1 of the surface's own O has changed site. That state's energy includes this, on which the methods can differ much. The whole face can rebuild to a lower form.", "r²SCAN+rVV10": 5.14, "HSE06-D3(BJ)": 4.94, "rev-vdW-DF2": 4.29, "RPBE": 1.9, "ωB97M-V": 5.15}], "agreement": {"margin": 0.03, "all methods but RPBE": {"on_each_member's_sign": {"agree": 8, "disagree": 0}, "on_each_pair's_order": {"agree": 25, "disagree": 3}}, "all methods": {"on_each_member's_sign": {"agree": 8, "disagree": 0}, "on_each_pair's_order": {"agree": 21, "disagree": 7}}, "HSE06-D3(BJ) against r²SCAN+rVV10": {"on_each_member's_sign": {"agree": 8, "disagree": 0}, "on_each_pair's_order": {"agree": 25, "disagree": 3}, "mean_difference": -0.085, "mean_absolute_difference_as_percent_of_the_mean_size": 2.8, "mean_absolute_difference_in_changes_between_members_as_percent_of_their_mean_size": 14.6}, "rev-vdW-DF2 against r²SCAN+rVV10": {"on_each_member's_sign": {"agree": 8, "disagree": 0}, "on_each_pair's_order": {"agree": 27, "disagree": 1}, "mean_difference": -0.714, "mean_absolute_difference_as_percent_of_the_mean_size": 12.9, "mean_absolute_difference_in_changes_between_members_as_percent_of_their_mean_size": 15.7}, "ωB97M-V against r²SCAN+rVV10": {"on_each_member's_sign": {"agree": 7, "disagree": 0}, "on_each_pair's_order": {"agree": 21, "disagree": 0}, "mean_difference": 0.0957, "mean_absolute_difference_as_percent_of_the_mean_size": 2.0, "mean_absolute_difference_in_changes_between_members_as_percent_of_their_mean_size": 10.6}, "RPBE against r²SCAN+rVV10": {"on_each_member's_sign": {"agree": 8, "disagree": 0}, "on_each_pair's_order": {"agree": 23, "disagree": 4, "too_close_to_tell": 1}, "mean_difference": -2.79, "mean_absolute_difference_as_percent_of_the_mean_size": 50.5, "mean_absolute_difference_in_changes_between_members_as_percent_of_their_mean_size": 45.1}}}, {"quantity": "the energy of the whole removal from this site, in eV", "methods_and_checks": ["A model of a step in thermal atomic layer etching. Materials and reagents are varied systematically, so this pair needn't be a known or workable etch. Each value is the energy of its equation's right side less the left, so a large positive one is a very unfavourable step. What isn't in square brackets is a gas. Each gas is the one written molecule, though some would condense or form dimers, as those of Al and Ga do strongly. Plane-wave PAW DFT, with no zero-point terms. Learned potentials proposed the structures, r²SCAN+rVV10 converged them, and any other method is a single point on those. RPBE has no dispersion term, so can put a state that dispersion binds, as it does a large adsorbed molecule, far too high. This sort missed our check against whether acetylacetone etches oxide powders continuously, a little or not at all, which tests only an order. Over 9 cases, the energy of an atom's whole removal from one flat face in r²SCAN+rVV10 put 7 of 20 like pairs (35%) in the measured order, where the mark was 75% and chance gives 50%. So these energies alone don't tell which oxides an acid etches. No other acid was tested. Split afterwards, 4 of 6 pairs of one valence were right, but only 3 of the other 14. The likely reason is that these energies lack the entropy of the gas that is used up, and so favour a metal that takes more ligands. With two or more ligands on the atom, one search alone can miss a far lower form. "], "members": [{"member": "bare amorphous Al₂O₃", "note": "[surface] + 3 CH₃OH → [vacancy, 3 H] + Al(OCH₃)₃. Around the vacancy, 1 of the surface's own O has changed site. That state's energy includes this, on which the methods can differ much. Its own record lists a doubt.", "r²SCAN+rVV10": -1.18, "HSE06-D3(BJ)": -0.99, "rev-vdW-DF2": -1.12, "RPBE": -0.75, "ωB97M-V": -1.09}, {"member": "bare bixbyite In₂O₃(111)", "note": "[surface] + 3 CH₃OH → [vacancy, 3 H] + In(OCH₃)₃.", "r²SCAN+rVV10": 1.63, "HSE06-D3(BJ)": 1.67, "rev-vdW-DF2": 1.43, "RPBE": 1.31, "ωB97M-V": 1.69}, {"member": "bare bixbyite Sc₂O₃(111)", "note": "[surface] + 3 CH₃OH → [vacancy, 3 H] + Sc(OCH₃)₃.", "r²SCAN+rVV10": 1.4, "HSE06-D3(BJ)": 1.57, "rev-vdW-DF2": 1.25, "RPBE": 0.98, "ωB97M-V": 1.5}, {"member": "bare bixbyite Y₂O₃(111)", "note": "[surface] + 3 CH₃OH → [vacancy, 3 H] + Y(OCH₃)₃.", "r²SCAN+rVV10": 1.5, "HSE06-D3(BJ)": 1.57, "rev-vdW-DF2": 1.36, "RPBE": 0.94}, {"member": "bare hexagonal La₂O₃(0001)", "note": "[surface] + 3 CH₃OH → [vacancy, 3 H] + La(OCH₃)₃.", "r²SCAN+rVV10": 0.82, "HSE06-D3(BJ)": 0.94, "rev-vdW-DF2": 0.68, "RPBE": 0.03, "ωB97M-V": 0.92}, {"member": "bare α-Al₂O₃(0001)", "note": "[surface] + 3 CH₃OH → [vacancy, 3 H] + Al(OCH₃)₃.", "r²SCAN+rVV10": -0.46, "HSE06-D3(BJ)": -0.18, "rev-vdW-DF2": -0.42, "RPBE": -0.19, "ωB97M-V": -0.37}, {"member": "bare α-Fe₂O₃(01-12)", "note": "[surface] + 3 CH₃OH → [vacancy, 3 H] + Fe(OCH₃)₃. HSE06-D3(BJ) is less sure here. Its own record lists a doubt.", "r²SCAN+rVV10": 0.44, "HSE06-D3(BJ)": 0.3, "rev-vdW-DF2": 0.57, "RPBE": 0.48, "ωB97M-V": 0.38}, {"member": "bare β-Ga₂O₃(010)", "note": "[surface] + 3 CH₃OH → [vacancy, 3 H] + Ga(OCH₃)₃. Around the vacancy, 1 of the surface's own O has changed site. That state's energy includes this, on which the methods can differ much. The whole face can rebuild to a lower form.", "r²SCAN+rVV10": -1.96, "HSE06-D3(BJ)": -1.86, "rev-vdW-DF2": -1.88, "RPBE": -1.89, "ωB97M-V": -1.9}]}, {"quantity": "the energy of the whole removal from the bulk crystal, in eV", "methods_and_checks": ["A model of a step in thermal atomic layer etching. Materials and reagents are varied systematically, so this pair needn't be a known or workable etch. Each value is the energy of its equation's right side less the left, so a large positive one is a very unfavourable step. What isn't in square brackets is a gas. Each gas is the one written molecule, though some would condense or form dimers, as those of Al and Ga do strongly. Plane-wave PAW DFT, with no zero-point terms. Learned potentials proposed the structures, r²SCAN+rVV10 converged them, and any other method is a single point on those. RPBE has no dispersion term, so can put a state that dispersion binds, as it does a large adsorbed molecule, far too high. This sort missed our check against whether acetylacetone etches oxide powders continuously, a little or not at all, which tests only an order. Over 9 cases, the energy of an atom's whole removal from one flat face in r²SCAN+rVV10 put 7 of 20 like pairs (35%) in the measured order, where the mark was 75% and chance gives 50%. So these energies alone don't tell which oxides an acid etches. No other acid was tested. Split afterwards, 4 of 6 pairs of one valence were right, but only 3 of the other 14. The likely reason is that these energies lack the entropy of the gas that is used up, and so favour a metal that takes more ligands. With two or more ligands on the atom, one search alone can miss a far lower form. "], "members": [{"member": "bare bixbyite In₂O₃(111)", "note": "[In's share of the crystal] + 3 CH₃OH → In(OCH₃)₃ + 1.5 H₂O. It doesn't depend on the face.", "r²SCAN+rVV10": 2.87, "HSE06-D3(BJ)": 2.81, "rev-vdW-DF2": 2.35, "RPBE": 1.62, "ωB97M-V": 2.87}, {"member": "bare bixbyite Sc₂O₃(111)", "note": "[Sc's share of the crystal] + 3 CH₃OH → Sc(OCH₃)₃ + 1.5 H₂O. It doesn't depend on the face.", "r²SCAN+rVV10": 2.77, "HSE06-D3(BJ)": 2.9, "rev-vdW-DF2": 2.41, "RPBE": 1.65, "ωB97M-V": 2.84}, {"member": "bare bixbyite Y₂O₃(111)", "note": "[Y's share of the crystal] + 3 CH₃OH → Y(OCH₃)₃ + 1.5 H₂O. It doesn't depend on the face.", "r²SCAN+rVV10": 2.91, "HSE06-D3(BJ)": 2.97, "rev-vdW-DF2": 2.6, "RPBE": 1.82, "ωB97M-V": 2.96}, {"member": "bare hexagonal La₂O₃(0001)", "note": "[La's share of the crystal] + 3 CH₃OH → La(OCH₃)₃ + 1.5 H₂O. It doesn't depend on the face.", "r²SCAN+rVV10": 2.35, "HSE06-D3(BJ)": 2.51, "rev-vdW-DF2": 2.06, "RPBE": 1.13, "ωB97M-V": 2.49}, {"member": "bare α-Al₂O₃(0001)", "note": "[Al's share of the crystal] + 3 CH₃OH → Al(OCH₃)₃ + 1.5 H₂O. It doesn't depend on the face.", "r²SCAN+rVV10": 2.46, "HSE06-D3(BJ)": 2.59, "rev-vdW-DF2": 2.15, "RPBE": 1.51, "ωB97M-V": 2.47}, {"member": "bare α-Fe₂O₃(01-12)", "note": "[Fe's share of the crystal] + 3 CH₃OH → Fe(OCH₃)₃ + 1.5 H₂O. It doesn't depend on the face. Its own record lists a doubt.", "r²SCAN+rVV10": 2.13, "HSE06-D3(BJ)": 1.96, "rev-vdW-DF2": 1.75, "RPBE": 0.99, "ωB97M-V": 2.25}, {"member": "bare β-Ga₂O₃(010)", "note": "[Ga's share of the crystal] + 3 CH₃OH → Ga(OCH₃)₃ + 1.5 H₂O. It doesn't depend on the face.", "r²SCAN+rVV10": 2.02, "HSE06-D3(BJ)": 2.01, "rev-vdW-DF2": 1.65, "RPBE": 1.03, "ωB97M-V": 2.03}], "agreement": {"margin": 0.03, "all methods but RPBE": {"on_each_member's_sign": {"agree": 7, "disagree": 0}, "on_each_pair's_order": {"agree": 18, "disagree": 2, "too_close_to_tell": 1}}, "all methods": {"on_each_member's_sign": {"agree": 7, "disagree": 0}, "on_each_pair's_order": {"agree": 18, "disagree": 2, "too_close_to_tell": 1}}, "HSE06-D3(BJ) against r²SCAN+rVV10": {"on_each_member's_sign": {"agree": 7, "disagree": 0}, "on_each_pair's_order": {"agree": 19, "disagree": 2}, "mean_difference": 0.0343, "mean_absolute_difference_as_percent_of_the_mean_size": 4.1, "mean_absolute_difference_in_changes_between_members_as_percent_of_their_mean_size": 33.0}, "rev-vdW-DF2 against r²SCAN+rVV10": {"on_each_member's_sign": {"agree": 7, "disagree": 0}, "on_each_pair's_order": {"agree": 20, "disagree": 1}, "mean_difference": -0.363, "mean_absolute_difference_as_percent_of_the_mean_size": 14.5, "mean_absolute_difference_in_changes_between_members_as_percent_of_their_mean_size": 19.5}, "ωB97M-V against r²SCAN+rVV10": {"on_each_member's_sign": {"agree": 7, "disagree": 0}, "on_each_pair's_order": {"agree": 19, "disagree": 0, "too_close_to_tell": 2}, "mean_difference": 0.0571, "mean_absolute_difference_as_percent_of_the_mean_size": 2.3, "mean_absolute_difference_in_changes_between_members_as_percent_of_their_mean_size": 15.3}, "RPBE against r²SCAN+rVV10": {"on_each_member's_sign": {"agree": 7, "disagree": 0}, "on_each_pair's_order": {"agree": 19, "disagree": 1, "too_close_to_tell": 1}, "mean_difference": -1.11, "mean_absolute_difference_as_percent_of_the_mean_size": 44.3, "mean_absolute_difference_in_changes_between_members_as_percent_of_their_mean_size": 30.9}}}]}